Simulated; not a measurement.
{"formula": "TlEuW2O8", "space_group": "C2/c", "property": "magnetic ground state among collinear orders", "method": {"name": "r²SCAN", "program": "dft", "known_error": "On compounds whose moments are Eu's in our tests, it told rightly whether a magnet has a net moment or is an antiferromagnet in 40 of 65, gave a net moment to 25 of the 51 antiferromagnets, and gave moments to all 6 that have no magnetic order. Its competing phases and elements may have used any of our builds. Put on one zero, their energies agreed within 0.13 meV per atom in nine of ten, but about one magnetic run in fifty ended in another state."}, "notes": ["The moments are spins alone, and a site's is that within a sphere whose radius is about 0.4 of its atom's shortest bond.", "The values with spin–orbit coupling rest on a further run, with no atom moved and the spins started along c. All the others leave it out.", "r²SCAN puts Eu's filled 4f levels too high, which narrows the gap of a compound of divalent Eu or closes it, and its volume can be 5% too small. It also binds trivalent Eu too weakly, by about 0.6 eV for each Eu atom beyond its usual error, in our test against measurement.", "Beside the open 4f shell of trivalent Ce, Eu or Yb, the gap in r²SCAN usually opens at the 4f levels, and was 4 to 8 times too narrow in our tests on five oxides."], "caution": "Some of these results are doubtful; see the notes after them.", "structure": {"cell": {"a": 10.745, "b": 10.61, "c": 7.593, "beta": 130.56}, "sites": [["Tl", "4e", 0, 0.2062, 0.25], ["Eu", "4e", 0, 0.7721, 0.25], ["W", "8f", 0.1948, 0.4992, 0.7329], ["O", "8f", 0.0253, 0.3941, 0.9744], ["O", "8f", 0.1299, 0.0785, 0.6916], ["O", "8f", 0.1888, 0.4288, 0.4401], ["O", "8f", 0.2299, 0.1564, 0.1331]], "relaxed_in": "r²SCAN", "starting_structure": "a calculated one from the Materials Project"}, "values": {"magnetic_order": "ferromagnetic", "kind_of_order_is_decided_in_this_method": false, "net_moment_μB_per_formula_unit": 6.0, "magnetisation_T": 0.43, "site_moments_μB": {"Eu": 5.95}, "with_spin_orbit": {"sizes_of_spin_moments_μB": {"Eu": 5.92}, "net_spin_moment_μB_per_formula_unit": 5.98}, "without_it_on_the_same_k_points": {"sizes_of_spin_moments_μB": {"Eu": 5.95}, "net_spin_moment_μB_per_formula_unit": 6.0}, "list_of_orders": [{"order": "parallel spins", "energy_meV_per_magnetic_atom": 0}, {"order": "spins opposed in none of the Eu–Eu pairs at 4.12 Å and half at 6.15 Å", "energy_meV_per_magnetic_atom": 0.6}, {"order": "spins opposed in half of the Eu–Eu pairs at 4.12 Å and all at 6.15 Å", "energy_meV_per_magnetic_atom": 0.7}, {"order": "spins opposed in half of the Eu–Eu pairs at 4.12 Å and none at 6.15 Å", "energy_meV_per_magnetic_atom": 1.0}, {"order": "spins opposed in all of the Eu–Eu pairs at 4.12 Å and half at 6.15 Å", "energy_meV_per_magnetic_atom": 1.1}]}, "ground_state": {"method": "r²SCAN", "program": "dft", "energy_above_hull_meV_per_atom": 0}, "notes_on_the_results": {"notes": ["By their coarse meshes of k-points, the list's energies can be several meV off.", "Its Eu has a moment of about 6 μB, which marks it as trivalent, or nearly so. The real trivalent ion has no moment in its ground state, since its orbital moment, which is left out here, cancels its spin. r²SCAN also puts its one empty majority-spin 4f level at or just above the Fermi level, which closes any real gap or makes it far too narrow.", "The magnetic order is undecided, since the lowest states are too close to rank with confidence. The values are for one of them.", "This is the lowest state found from ten collinear starts. The list's distances and energies, per Eu, are from rougher runs with fewer k-points, on the structure relaxed from parallel spins. In the rougher runs, an opposed order at +1.1 meV per Eu has a gap in r²SCAN that is 0.07 eV wider than parallel spins'. The list leaves out further states, from +1.0 up."]}}